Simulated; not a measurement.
{"formula": "Al7BN8", "space_group": "Cm", "property": "a dopant's or impurity's charge states, levels and formation energy", "of": {"defect": "Cd on Al's site", "site": ["Al", "4b", 0.3422, 0.2447, 0.1726]}, "series": ["Guests on Al's site in Al7BN8 (Cm)", "Cd on Al's site in different crystals"], "results": {"r²SCAN": {"method": {"name": "r²SCAN supercell at one k-point, searched from several starting structures in PBEsol, corrected for its size, and set against HSE06's band edges, with the energies of the states that are stable or nearly so from a larger supercell of 240 atoms", "program": "VASP 6.6.1 for the supercells and the alignment of the band edges, and our DFT code for the host's permittivities, gap in HSE06 and competing phases, with our own scripts for the search, the relaxations and the size correction", "known_error": "As it's run here, 23 levels of single acceptors were 0.20 eV from measured ones on average, or 48% of their mean depth, and mostly too deep. It gave no value for 1 more, which may be the harder ones. The tests of the method as it's run here weren't blind: the calculation, and our rules for which values count, were refined after results on those cases had been seen, though nothing was fitted to them. With earlier builds and no larger supercell, a blind test missed our pass mark on 15 acceptors, whose depths were 0.20 eV from measured ones on average (75% of the mean depth), and mostly too large. Formation energies were checked only for 8 interstitial 3d metals in Si, and were 0.43 eV (16%) from measured ones on average, and mostly too low.", "formation_energies": "They are VASP's, all lowered by 0.13 eV, which is our DFT code's difference from it on single points at a charge of −1, each with its own elements. That is because VASP's PAW files here are lighter."}, "values": {"host_band_gap_in_HSE06_eV": 5.08, "stable_charges": null, "transition_levels": [{"charges": "+3/+2", "above_valence_band_eV": 0.33, "below_conduction_band_eV": 4.75}, {"charges": "+2/+1", "above_valence_band_eV": null, "below_conduction_band_eV": null}, {"charges": "+1/0", "above_valence_band_eV": null, "below_conduction_band_eV": null}, {"charges": "0/-1", "above_valence_band_eV": 1.24, "below_conduction_band_eV": 3.85}], "formation_energy_with_fermi_level_at_valence_band_top_eV": {"+3": 1.68, "+2": 2.02, "+1": null, "0": 3.89, "-1": 5.13, "-2": 10.63, "-3": 15.54}, "formation_energy_with_fermi_level_in_mid_gap_eV": 2.58, "growth_for_these_energies": {"favours_the_defect": "most", "chemical_potentials_from_elements_at_0_K_eV": {"Cd": 0.0, "Al": -2.23}, "in_equilibrium_with": ["the phases into which the crystal would decompose, in its place", "elemental Cd", "N₂ gas at 1000 K and 1 bar", "solid AlN from the Materials Project"]}, "unpaired_electrons": {"+3": 0, "+2": 1, "+1": 0, "0": 1, "-1": 0}, "capture_of_a_carrier": {"charge_before": 0, "captures": "electron", "zero_phonon_line_eV": 3.85, "relaxation_energy_eV": 0.38, "mean_phonon_energy_meV": 92, "huang_rhys_factor": 4.1, "classical_barrier_to_nonradiative_capture_eV": 7.88, "emission_peak_if_radiative_eV": 3.47, "emission_width_at_300_K_eV": 0.45}}, "bader_charges": {"method": "Bader's partition of r²SCAN's density in our DFT code, on VASP's structures and spins, in units of e. They are usually much smaller than formal charges.", "by_the_cell's_charge": {"+3": {"guest": 1.03, "atom_that_it_replaces": 2.5, "nearest_neighbours": [{"element": "N", "count": 4, "mean_charge": -1.6, "in_the_perfect_crystal": -2.45}]}, "+2": {"guest": 1.02, "atom_that_it_replaces": 2.5, "nearest_neighbours": [{"element": "N", "count": 4, "mean_charge": -1.75, "in_the_perfect_crystal": -2.45}]}, "0": {"guest": 1.0, "atom_that_it_replaces": 2.5, "nearest_neighbours": [{"element": "N", "count": 4, "mean_charge": -2.15, "in_the_perfect_crystal": -2.45}]}, "−1": {"guest": 0.94, "atom_that_it_replaces": 2.5, "nearest_neighbours": [{"element": "N", "count": 4, "mean_charge": -2.28, "in_the_perfect_crystal": -2.45}]}}}, "second_code": {"method": "Our DFT code repeated the stable states in r²SCAN as single points on VASP's structures and spins, with its own PAW files and its own energies of the elements. It then searched each for a lower electronic state, with the spin free and the atoms held. The structures, the band edges, any change in a larger supercell and any hydrogen-like estimate are taken from the first calculation, so those aren't checked.", "levels_above_valence_band": {"(+3/+2)": {"VASP_eV": 0.33, "dft_eV": 0.34, "difference_as_percent_of_the_gap": 0.2}, "(0/−1)": {"VASP_eV": 1.24, "dft_eV": 1.23, "difference_as_percent_of_the_gap": -0.1}}, "formation_energy_from_the_elements_in_mid_gap": {"VASP_eV": 4.94, "dft_eV": 4.81, "difference_as_percent": -2.6}, "search_by_charge": {"+3": "It found no state more than 0.05 eV lower.", "+2": "It found no state more than 0.05 eV lower.", "0": "It found no state more than 0.05 eV lower.", "−1": "It found no state more than 0.05 eV lower."}}, "g0w0": {"method": "Our DFT code ran G₀W₀ from r²SCAN, without spin–orbit coupling, on the host's own cell, with a k-mesh of 3×3×3, and on the defect's closed shells, with the supercell's 96 sites and one k-point. A closed shell's quasiparticle gives the level with the atoms held, and our own code corrects that for the cell's size, taking its charge as a point. VASP's energy of the relaxation that follows is added where an electron leaves, and subtracted where one arrives. A level that takes several electrons at once is the mean of its steps. These levels weren't converged in the cell's size or checked against measurements, and a d or f level can depend strongly on the functional from which G₀W₀ starts.", "host's_gap_eV": 5.84, "levels": {"(+3/+2)": {"r²SCAN's_level_as_percent_of_HSE06's_gap": 7, "G₀W₀'s_level_above_its_valence_band_eV": 0.47, "as_percent_of_its_gap": 8, "steps": [{"from_charge": 3, "to_charge": 2, "G₀W₀'s_level_with_the_atoms_held_eV": 1.31, "r²SCAN's_relaxation_energy_eV": 0.88, "change_in_a_larger_supercell_eV": 0.04}]}, "(0/−1)": {"r²SCAN's_level_as_percent_of_HSE06's_gap": 24, "G₀W₀'s_level_above_its_valence_band_eV": 1.19, "as_percent_of_its_gap": 20, "steps": [{"from_charge": -1, "to_charge": 0, "G₀W₀'s_level_with_the_atoms_held_eV": 0.86, "r²SCAN's_relaxation_energy_eV": 0.34, "change_in_a_larger_supercell_eV": -0.01}]}}}}, "HSE06": {"method": {"name": "HSE06 supercell at one k-point, with the atoms relaxed from where r²SCAN left them after a search in PBEsol, and corrected for its size, with r²SCAN's changes of energy in a larger supercell of 240 atoms", "program": "Our DFT code, after the semilocal runs in VASP 6.6.1, with our own scripts for the search, the relaxations and the size correction", "known_error": "As it's run here, 22 levels of single acceptors were 0.12 eV from measured ones on average, or 29% of their mean depth. It gave no value for 2 more, which may be the harder ones. The tests of the method as it's run here weren't blind: the calculation, and our rules for which values count, were refined after results on those cases had been seen, though nothing was fitted to them."}, "values": {"host_band_gap_eV": 5.04, "stable_charges": null, "transition_levels": [{"charges": "+3/+2", "above_valence_band_eV": 0.2, "below_conduction_band_eV": 4.84}, {"charges": "+2/-1", "above_valence_band_eV": null, "below_conduction_band_eV": null}]}}, "DD-RSH-CAM": {"method": {"name": "DD-RSH-CAM supercell at one k-point, with the atoms relaxed from where r²SCAN left them after a search in PBEsol, and corrected for its size, with r²SCAN's changes of energy in a larger supercell of 240 atoms", "program": "Our DFT code, after the semilocal runs in VASP 6.6.1, with our own scripts for the search, the relaxations and the size correction", "known_error": "As it's run here, 20 levels of single acceptors were 0.53 eV from measured ones on average, or 122% of their mean depth, and mostly too deep. We count that as a miss. It gave no value for 4 more, which may be the harder ones. The tests of the method as it's run here weren't blind: the calculation, and our rules for which values count, were refined after results on those cases had been seen, though nothing was fitted to them."}, "values": {"host_band_gap_eV": 5.89, "stable_charges": null, "transition_levels": [{"charges": "+3/+2", "above_valence_band_eV": 0.7, "below_conduction_band_eV": 5.19}, {"charges": "+2/-1", "above_valence_band_eV": null, "below_conduction_band_eV": null}, {"charges": "-1/-3", "above_valence_band_eV": 5.66, "below_conduction_band_eV": 0.24}]}}}, "agreement": "This defect has no settled list of stable charges in r²SCAN, HSE06 or DD-RSH-CAM, so the functionals aren't compared on those, or on whether it has donor or acceptor levels. The one level that can be compared is (+3/+2): r²SCAN, HSE06 and DD-RSH-CAM put it 6%, 4% and 12% of the way up their gaps, and differ by 8% of the gap. Levels that aren't settled in r²SCAN, HSE06 and DD-RSH-CAM are left out of this comparison, and may differ more. These results aren't independent: the hybrids start from r²SCAN's structures and spins, or from each other's, and try no other charge, and r²SCAN takes HSE06's band edges.", "formation_energy_from_the_elements_in_mid_gap": {"about": "The guest comes from its element at 0 K, and any atom that it replaces returns to its own, so no compound limits their chemical potentials. The Fermi level is in the middle of HSE06's gap, and each method has its own lowest charge there. The elements have r²SCAN's structures and magnetic orders in each method, but for weak moments and moves worth under 0.05 eV, and any change that r²SCAN found in a larger supercell is added in each. Unless it's noted otherwise, the r²SCAN and rev-vdW-DF2 values are VASP's, shifted by our DFT code's difference from it on single points in r²SCAN. The HSE06 value comes from the same code and supercells as its levels, with no dispersion forces. The rev-vdW-DF2 value comes from single points in VASP on r²SCAN's structures and spins, at each charge within 0.5 eV of the lowest in r²SCAN. HSE06's and rev-vdW-DF2's formation energies haven't been checked against measurements.", "r²SCAN": {"program": "VASP, shifted towards our DFT code", "charge": -1, "energy_eV": 4.81}, "HSE06": {"program": "our DFT code", "charge": -1, "energy_eV": 4.79, "by_charge_with_fermi_level_at_valence_band_top_eV": {"−1": 7.31}}, "rev-vdW-DF2": {"program": "VASP, shifted towards our DFT code", "charge": -1, "energy_eV": 4.7}, "agreement": {"on_the_sign": "they agree", "spread_eV": 0.11, "spread_as_percent_of_the_mean_size": 2}}, "explaining_quantities": {"about": "These are for the first supercell, and the charges that came out stable, except those whose energy is only an estimate. Each functional relaxes from the last one's structure, and stops once it's predicted to gain under 8 meV more (16 in r²SCAN, after its first step), so distances may be a few hundredths of an Å off its own minimum, or still the last one's. One k-point can split bonds that should be equal, by as much as 6% for a soft centre in a narrow gap, and so a splitting of that size doesn't show a real distortion. A guest's move off its site may be false too. Orbitals are Kohn–Sham ones at the supercell's one k-point, which misses the band edges, and count from that functional's own valence-band top with no correction for the cell's charge, so they aren't transition levels. The nearest atoms needn't all be bonded.", "host_band_edges_on_r²SCAN's_structure_with_the_mean_potentials_aligned": {"r²SCAN": {"valence_band_top_eV": 0.0, "conduction_band_bottom_eV": 4.35}, "HSE06": {"valence_band_top_eV": -0.65, "conduction_band_bottom_eV": 4.43}}, "host_static_permittivity_in_r²SCAN_principal_values": [8.9, 9.5, 9.6], "r²SCAN": {"moments_and_shares": "within VASP's atomic spheres", "nearest_atoms_of_the_replaced_atom_Å": {"N": [1.85, 1.88, 1.93, 1.93]}, "by_charge": {"+3": {"is_settled": false, "nearest_atoms_Å": {"N": [2.04, 2.08, 2.24, 2.26]}, "guest_off_its_site_Å": 0.32, "largest_move_of_a_host_atom_Å": 1.34, "the_cell's_moment_μB": 0, "highest_filled_orbital": {"eV": -0.23, "percent_on_the_guest": 5}, "lowest_empty_orbital": {"eV": 0.81, "percent_on_the_guest": 8}}, "+2": {"is_settled": false, "nearest_atoms_Å": {"N": [2.06, 2.1, 2.16, 2.22]}, "guest_off_its_site_Å": 0.4, "largest_move_of_a_host_atom_Å": 1.26, "the_cell's_moment_μB": 1, "moment_on_the_guest_μB": 0.04, "highest_filled_orbital": {"eV": 0.37, "percent_on_the_guest": 8}, "lowest_empty_orbital": {"eV": 1.75, "percent_on_the_guest": 11}}, "0": {"is_settled": false, "nearest_atoms_Å": {"N": [2.15, 2.16, 2.18, 2.18]}, "guest_off_its_site_Å": 0.08, "largest_move_of_a_host_atom_Å": 0.29, "the_cell's_moment_μB": 1, "moment_on_the_guest_μB": 0.07, "highest_filled_orbital": {"eV": 0.26, "percent_on_the_guest": 11}, "lowest_empty_orbital": {"eV": 0.42, "percent_on_the_guest": 14}}, "-1": {"is_settled": false, "nearest_atoms_Å": {"N": [2.15, 2.18, 2.19, 2.2]}, "guest_off_its_site_Å": 0.07, "largest_move_of_a_host_atom_Å": 0.33, "the_cell's_moment_μB": 0, "highest_filled_orbital": {"eV": 0.46, "percent_on_the_guest": 14}, "lowest_empty_orbital": {"eV": 4.9, "percent_on_the_guest": 5}}}}, "HSE06": {"moments_and_shares": "Hirshfeld's and Voronoi's, in our DFT code", "nearest_atoms_of_the_replaced_atom_Å": {"N": [1.85, 1.88, 1.93, 1.93]}, "by_charge": {"+3": {"is_settled": false, "nearest_atoms_Å": {"N": [2.02, 2.06, 2.25, 2.26]}, "guest_off_its_site_Å": 0.34, "largest_move_of_a_host_atom_Å": 1.36, "the_cell's_moment_μB": 0, "highest_filled_orbital": {"eV": -0.26, "percent_on_the_guest": 3}, "lowest_empty_orbital": {"eV": 1.85, "percent_on_the_guest": 7}}, "+2": {"is_settled": false, "nearest_atoms_Å": {"N": [2.04, 2.08, 2.15, 2.21]}, "guest_off_its_site_Å": 0.39, "largest_move_of_a_host_atom_Å": 1.27, "the_cell's_moment_μB": 1, "moment_on_the_guest_μB": 0.08, "highest_filled_orbital": {"eV": 0.33, "percent_on_the_guest": 6}, "lowest_empty_orbital": {"eV": 2.75, "percent_on_the_guest": 10}}, "-1": {"is_settled": false, "nearest_atoms_Å": {"N": [2.13, 2.17, 2.18, 2.18]}, "guest_off_its_site_Å": 0.06, "largest_move_of_a_host_atom_Å": 0.31, "the_cell's_moment_μB": 0, "highest_filled_orbital": {"eV": 0.44, "percent_on_the_guest": 10}, "lowest_empty_orbital": {"eV": 5.61, "percent_on_the_guest": 3}}}}, "DD-RSH-CAM": {"moments_and_shares": "Hirshfeld's and Voronoi's, in our DFT code", "nearest_atoms_of_the_replaced_atom_Å": {"N": [1.85, 1.88, 1.93, 1.93]}, "by_charge": {"+3": {"is_settled": false, "nearest_atoms_Å": {"N": [2.03, 2.07, 2.24, 2.28]}, "guest_off_its_site_Å": 0.35, "largest_move_of_a_host_atom_Å": 1.36, "the_cell's_moment_μB": 0, "highest_filled_orbital": {"eV": -0.27, "percent_on_the_guest": 3}, "lowest_empty_orbital": {"eV": 2.96, "percent_on_the_guest": 8}}, "+2": {"is_settled": false, "nearest_atoms_Å": {"N": [2.05, 2.09, 2.16, 2.22]}, "guest_off_its_site_Å": 0.39, "largest_move_of_a_host_atom_Å": 1.28, "the_cell's_moment_μB": 1, "moment_on_the_guest_μB": 0.07, "highest_filled_orbital": {"eV": 0.24, "percent_on_the_guest": 6}, "lowest_empty_orbital": {"eV": 3.91, "percent_on_the_guest": 10}}, "-1": {"is_settled": false, "nearest_atoms_Å": {"N": [2.13, 2.18, 2.18, 2.18]}, "guest_off_its_site_Å": 0.06, "largest_move_of_a_host_atom_Å": 0.31, "the_cell's_moment_μB": 0, "highest_filled_orbital": {"eV": 0.44, "percent_on_the_guest": 9}, "lowest_empty_orbital": {"eV": 6.51, "percent_on_the_guest": 3}}, "-3": {"is_settled": false, "nearest_atoms_Å": {"N": [2.12, 2.18, 2.18, 2.18]}, "guest_off_its_site_Å": 0.08, "largest_move_of_a_host_atom_Å": 0.3, "the_cell's_moment_μB": 0, "highest_filled_orbital": {"eV": 3.38, "percent_on_the_guest": 0}, "lowest_empty_orbital": {"eV": 6.54, "percent_on_the_guest": 6}}}}}, "structure": {"host": {"relaxed_in": "r²SCAN", "relaxed_by": "our DFT code", "cell": {"a": 9.766, "b": 6.092, "c": 7.183, "beta": 132.7}, "sites": [["Al", "2a", 0, 0, 0], ["Al", "2a", 0.0951, 0, 0.6771], ["Al", "2a", 0.5158, 0, 0.004], ["Al", "4b", 0.2637, 0.2519, 0.5113], ["Al", "4b", 0.3422, 0.2447, 0.1726], ["B", "2a", 0.5887, 0, 0.6741], ["N", "2a", 0.3234, 0, 0.0039], ["N", "2a", 0.4203, 0, 0.671], ["N", "2a", 0.7938, 0, 0.9766], ["N", "2a", 0.9055, 0, 0.6749], ["N", "4b", 0.0727, 0.2707, 0.5221], ["N", "4b", 0.1504, 0.2458, 0.1743]], "starting_structure": "an ordered model of a disordered alloy, made by putting other elements into a structure from the Materials Project or the Crystallography Open Database and relaxing it with the learned potential PET-OMat"}, "defect_in_r²SCAN": {"supercell_vectors_Å": [[9.766, 0.0, 0.005], [4.883, -9.137, 0.003], [-0.018, 0.0, -10.558]], "the_16_nearest_atoms_from_the_guest_by_charge_Å": {"+3, not settled": [["N", 1.03, -1.46, -0.98], ["N", -2.07, 0.23, 0.06], ["N", 1.25, 1.85, 0.23], ["N", 1.3, 1.22, 1.38], ["Al", 0.25, -2.82, 0.01], ["Al", -2.34, -1.34, -0.92], ["Al", 0.23, -1.32, -2.62], ["Al", -2.26, 0.28, 1.9], ["Al", -2.2, 1.81, -0.89], ["N", -1.63, -2.76, 0.04], ["Al", 2.87, -1.31, -0.87], ["N", -1.4, -1.28, 2.69], ["N", -1.6, -1.28, -2.59], ["N", 0.74, -2.65, 1.93], ["B", 0.05, -1.69, 2.91], ["Al", 0.24, 2.08, 2.74]], "+2, not settled": [["N", 1.01, -1.38, -1.16], ["N", -2.08, 0.31, -0.11], ["N", 1.24, 1.28, 1.22], ["N", 1.12, 1.91, -0.04], ["Al", 0.23, -2.74, -0.18], ["Al", -2.36, -1.24, -1.09], ["Al", -2.28, 0.39, 1.72], ["Al", 0.21, -1.21, -2.78], ["Al", -2.18, 1.9, -1.05], ["N", -1.42, -1.19, 2.52], ["N", -1.65, -2.67, -0.13], ["B", 0.02, -1.59, 2.74], ["N", 0.72, -2.56, 1.75], ["Al", 2.84, -1.2, -1.03], ["Al", 0.23, 2.16, 2.53], ["Al", 2.95, 0.49, 1.59]], "0, not settled": [["N", 0.75, -1.72, -1.05], ["N", 0.61, -0.22, 2.07], ["N", -2.18, -0.03, -0.03], ["N", 0.53, 1.69, -1.27], ["N", 2.98, 0.0, -0.03], ["Al", 2.41, 1.51, -0.99], ["Al", -2.44, 1.52, -0.96], ["Al", -0.01, 1.5, 2.65], ["Al", -2.48, -0.02, 1.78], ["Al", 0.0, -3.06, -0.04], ["Al", 2.5, -0.06, 1.78], ["Al", -0.02, 3.09, -0.07], ["B", -0.03, -1.55, 2.68], ["Al", 0.0, -1.55, -2.69], ["B", -0.05, 1.56, -2.73], ["Al", -2.55, -1.56, -0.97]], "-1, not settled": [["N", 0.76, -1.72, -1.05], ["N", 0.64, -0.18, 2.08], ["N", 0.57, 1.72, -1.24], ["N", -2.2, -0.04, -0.03], ["Al", -2.41, 1.52, -0.95], ["Al", 2.41, 1.52, -0.98], ["N", 3.02, 0.01, -0.03], ["Al", -2.46, -0.01, 1.77], ["Al", 0.03, 1.49, 2.65], ["Al", 0.03, -3.05, -0.06], ["Al", 2.5, -0.05, 1.77], ["B", 0.0, -1.51, 2.67], ["Al", 0.02, 3.09, -0.08], ["Al", 0.02, -1.56, -2.68], ["B", -0.02, 1.57, -2.69], ["Al", -2.53, -1.55, -0.97]]}}}, "notes": {"on all the methods": ["Charges from +3 to −3 were calculated, in a supercell of 96 atoms whose images lie 9.8 Å apart. There, at one mean-value k-point, away from Γ, VASP relaxed 202 defect structures with PBEsol, and then, with r²SCAN, the best at each charge that the defect held. A relaxation stops, often at its first step in the second functional, once it is predicted to gain under 4 meV more in the first or 8 meV in the second (16 after its first step), and that gain is counted. One that runs out of steps may have up to 50 meV left. The size correction (after Kumagai and Oba) uses a static permittivity of 8.9 to 9.6 by axis. Of the structures in PBEsol, 56 began from random distortions on the reported site, at charges of +3, +2, 0, −1, −2 and −3, and four of these came to no usable end. Where PBEsol left other forms near the best there, the lowest few were relaxed in r²SCAN too. Last, one in PBEsol began from the best structure of a nearby charge. That stage found no clearly lower state that is counted. Each of three sites of Al had its own search through the charges. The numbers here are for the site Al5, on which the defect costs least in r²SCAN, to within 0.05 eV, at a charge of 0. Of the five sites that Al has, only three were calculated.", "The levels on the other sites are only for information, and are from r²SCAN's energies in the first supercell, counted from HSE06's valence-band top. On Al4 it costs 0.51 eV more in mid-gap, and has (+1/0) at 0.95 eV; (0/−1) at 1.69 eV. On Al3 it costs 0.88 eV more in mid-gap, and has (+1/0) unsettled at 0.72 eV; (0/−1) at 1.37 eV.", "This Cd has no valence electron left to give once the defect's charge is −1, so at +3 the further holes are on the host's atoms.", "Only the nearest neighbours are listed, so longer bonds may be left out.", "An element's sites are numbered in the order in which the structure lists them.", "Every value leaves out spin–orbit coupling, which in r²SCAN hardly changes the host's gap.", "The host was relaxed with its symmetry kept. On a coarser k-mesh that both codes took, VASP's gap with the supercell's PAW files differs from our DFT code's in HSE06 by −0.005 eV (−0.1%), and in DD-RSH-CAM by −0.019 eV (−0.3%).", "DD-RSH-CAM's share of exact exchange comes from the electronic permittivity in r²SCAN, and wasn't made self-consistent. Fitted to the screening in the random-phase approximation on r²SCAN's bands, its inverse range is 1.45 Å⁻¹.", "The search can still miss a lower structure. In 91 settled defects of a random sample, twelve further random starting structures at each charge that they held lowered the least energy at some Fermi level by over 0.1 eV in 11, in r²SCAN's first supercell. The median of those falls was 0.4 eV (17% of the gap), and the largest 1.9 eV. Counting unstable charges too, 27 of 424 states fell by over 0.1 eV. This record's values include no such further random structures.", "To scale any error here, 0.1 eV is 2% of this crystal's gap in HSE06. The tests and other runs of ours that the methods' notes cite mostly used earlier builds of the programs."], "on r²SCAN": ["Aligned by the mean electrostatic potential, HSE06's valence-band top lies 0.65 eV below r²SCAN's, and its conduction-band bottom 0.08 eV above r²SCAN's, whose gap is 4.35 eV with the supercell's settings. Unless it is said below, a deep level stays put while those edges move, so its depth changes by that edge's shift.", "With r²SCAN, VASP also relaxed the states that are stable or nearly so in a larger supercell, of 240 atoms whose images lie 14.4 Å apart, and corrected them likewise. That changed their energies by +0.03 eV at +3, +0.08 eV at +2, +0.10 eV at +1, −0.04 eV at 0, −0.01 eV at 0 with the hole trapped, −0.06 eV at −1, +0.16 eV at −2 and +0.02 eV at −3. The results include those changes, while the structures and the relaxation that follows a capture are the first cell's. Any other charge takes the change of the nearest one that was repeated without a trapped carrier. Counting from the valence-band top, the first cell alone gave (+3/+2) at 0.29 eV; (+2/0) at 0.99 eV; (0/−1) at 1.27 eV. Not all of that is settled.", "At a charge of −1, it has 4 N at 2.15 to 2.20 Å, where Al had 4 N at 1.85 to 1.93 Å. At a charge of 0, with one unpaired electron and 69% of the atoms' spin on four N and one Cd, it has 4 N at 2.15 to 2.18 Å, where Al had 4 N at 1.85 to 1.93 Å. At a charge of +2, with one unpaired electron and 77% of the atoms' spin on two N, it has 4 N at 2.06 to 2.22 Å, where Al had 4 N at 1.85 to 1.93 Å, and lies 0.4 Å off the site, and 2 N atoms have moved 1.2 to 1.3 Å off their sites, and two N have formed a bond of 1.42 Å. At a charge of +3, it has 4 N at 2.04 to 2.26 Å, where Al had 4 N at 1.85 to 1.93 Å, and lies 0.3 Å off the site, and 2 N atoms have moved 1.3 Å off their sites, and two N have formed a bond of 1.31 Å.", "These energies put the crystal 135 meV per atom above its competing phases of other formulas, so it is taken as level with them, which narrows the chemical potentials' range or fixes them.", "At a charge of 0 the defect can capture an electron from the conduction-band bottom, which frees 3.85 eV. The atoms then move, by 0.6 amu^½ Å in mass-weighted distance, and give 0.38 eV to phonons, so the emission peaks at 3.47 eV. Of that relaxation, 0.22 eV is the correction for the cell's size, mostly for the ions' polarisation beyond it. The motion and its forces are only those within the cell. By the forces that set off that motion, the phonons' mean energy is 92 meV, and so the Huang–Rhys factor is 4.1. That makes the band 0.44 eV wide at half its height in the cold, and 0.45 eV at 300 K. The two states' parabolas cross 7.9 eV up, which is the classical barrier to capture without light. Any error in HSE06's gap passes into these energies. Stiff modes rule the phonons' mean energy, so the Huang–Rhys factor is a lower bound. The electron is taken from its band's edge, though by this method it first traps itself in this crystal, by perhaps 0.32 eV, which would lower the zero-phonon line by as much. In our tests of an earlier version of this method in GaN, emission peaks were 0.15 to 0.9 eV too low, or 4 to 26% of its gap.", "The closed shell at a charge of +1 came out unstable beside a stable open one, from whose structure it may not have been started. So a lower form or spin of it may have been missed, and its energy and levels aren't settled.", "These numbers aren't settled, and are only for information. The charges that came out stable are +3, +2, 0 and −1. With the Fermi level at the valence-band top, the formation energy came out at 3.55 eV at a charge of +1. Counted from the valence-band top, the runs put the level (+2/0) at 0.94 eV.", "N₂ is taken as no richer than at 1000 K and 1 bar, and all else is at 0 K. No growth is in equilibrium with so unstable a crystal. ", "The size correction reaches 1.6 eV in the first supercell, so the energy at a charge of +3 is less sure. The level (+3/+2) lies inside r²SCAN's own valence band, and would leave the gap if it moved with that edge to HSE06's. Its structure at a charge of +1 isn't described here, and may differ by bonds that are broken or made. HSE06 often makes so wide a gap too narrow, by a few tenths of an eV or, in the widest, by over 2 eV, so levels may lie further from one edge or both than is given, and one just inside the true gap may be missed. The edges' error also passes into the formation energies of charged states, and of those with a shallow or localised carrier.", "The chemical potentials rest on energies at 0 K in r²SCAN, by our DFT code, of the elements, the host and any competing phases, each relaxed within its symmetry and searched for lower magnetic states in small cells. Those phases were picked from lists of known and predicted crystals by earlier calculations and learned potentials' estimates, so one may have been missed. Unmeasured cells that seem to be only the host with a little of the guest weren't counted."], "on HSE06": ["Our DFT code then relaxed the perfect cell and eight of the defect's structures in HSE06, on the same lattice. The perfect cell's atoms moved by up to 0.01 Å, which gained 0.01 eV, and the defect's structures were given the same moves beforehand. The valence-band top and the gap of 5.04 eV are HSE06's by our DFT code for the crystal's own cell, whose atoms were relaxed likewise, but on a k-mesh and with its symmetry kept. That narrowed the gap by 0.04 eV.", "The study in r²SCAN has these doubts. The closed shell at a charge of +1 came out unstable beside a stable open one, from whose structure it may not have been started. So a lower form or spin of it may have been missed, and its energy and levels aren't settled. The hybrid started only from its structures, so a level beside a charge of +1 isn't settled here either.", "At each structure's end our DFT code searched for a lower electronic state, with the net spin free. The atoms were held in that search, so it can miss a state that is lower only once they have moved. For the states that count it found none more than 0.03 eV lower.", "With r²SCAN, VASP also relaxed the states that are stable or nearly so in a larger supercell, of 240 atoms whose images lie 14.4 Å apart, and corrected them likewise. That changed their energies by +0.03 eV at +3, +0.08 eV at +2, +0.10 eV at +1, −0.04 eV at 0, −0.06 eV at −1, +0.16 eV at −2 and +0.02 eV at −3. HSE06 wasn't run in that cell, and its energies at those charges are given the same changes. Any other charge takes the change of the nearest one that was repeated without a trapped carrier. Where its own hole is spread and not trapped, that state takes the change of the one without it.", "As the Fermi level rises through the gap, the defect's charge seems to go from +3 to +2, then −1. (+3/+2) lies 0.20 eV above the valence-band top and 4.84 eV below the conduction-band bottom. (+2/−1) isn't settled, and came out 1.04 eV above the valence-band top and 4.01 eV below the conduction-band bottom. It takes more than one electron at once (negative U), and there the charge +1 lies 0.42 eV higher and 0 lies 0.09 eV higher.", "Counting from the valence-band top, the study from r²SCAN's energies, in HSE06's gap of 5.08 eV on r²SCAN's structure, has (+3/+2) at 0.33 eV; (+2/0) at 0.94 eV; (0/−1) at 1.24 eV. Not all of that study's levels are settled.", "At a charge of −1, it has 4 N at 2.13 to 2.18 Å, where Al had 4 N at 1.85 to 1.93 Å. At a charge of +2, with one unpaired electron and 70% of the atoms' spin on two N, it has 4 N at 2.04 to 2.21 Å, where Al had 4 N at 1.85 to 1.93 Å, and lies 0.4 Å off the site, and 2 N atoms have moved 1.2 to 1.3 Å off their sites, and two N have formed a bond of 1.41 Å. At a charge of +3, it has 4 N at 2.02 to 2.26 Å, where Al had 4 N at 1.85 to 1.93 Å, and lies 0.3 Å off the site, and 2 N atoms have moved 1.3 to 1.4 Å off their sites, and two N have formed a bond of 1.30 Å.", "The defect's own relaxation in HSE06 gained 0.06 eV at +3, 0.02 eV at +2, 0.02 eV at +1, 0.12 eV at 0, 0.02 eV at −1, 0.02 eV at −2 and 0.02 eV at −3.", "The following capture's numbers are only for information, and aren't settled, since one of its two states isn't counted as stable. At a charge of 0 the defect can capture an electron from the conduction-band bottom, which frees 4.10 eV. The atoms then move, by 1.1 amu^½ Å in mass-weighted distance, and give 0.68 eV to phonons, so the emission peaks at 3.42 eV. Of that relaxation, 0.22 eV is the correction for the cell's size, mostly for the ions' polarisation beyond it. The motion and its forces are only those within the cell. By the forces that set off that motion, the phonons' mean energy is 85 meV, and so the Huang–Rhys factor is 8.0. That makes the band 0.57 eV wide at half its height in the cold, and 0.59 eV at 300 K. The two states' parabolas cross 4.3 eV up, which is the classical barrier to capture without light. Any error in HSE06's gap passes into these energies. This capture is at the level (0/−1), 0.95 eV above the valence-band top and 4.10 eV below the conduction-band bottom. That isn't among the levels above, since the state at a charge of 0 misses being stable by 0.09 eV where it comes nearest. In that state, with one unpaired electron and 55% of the atoms' spin on one N, it has 4 N at 2.11 to 2.31 Å, where Al had 4 N at 1.85 to 1.93 Å.", "That near the valence-band top, and at so high a charge, (+3/+2) may not lie in the gap at all, given the error of the correction for the cell's size.", "HSE06 often makes so wide a gap too narrow, by a few tenths of an eV or, in the widest, by over 2 eV, so levels may lie further from one edge or both than is given, and one just inside the true gap may be missed.", "The search can miss holes that are trapped on separate anions, and the hybrid was given a further start for them only where its notes say so, on one choice of atoms. So a state with several holes may lie lower than any here, by some tenths of an eV or more, which would move or add levels on the valence band's side."], "on DD-RSH-CAM": ["Our DFT code then relaxed the perfect cell and eight of the defect's structures in DD-RSH-CAM, on the same lattice. The perfect cell's atoms hardly moved. The valence-band top and the gap of 5.89 eV are DD-RSH-CAM's by our DFT code for the crystal's own cell, whose atoms were relaxed likewise, but on a k-mesh and with its symmetry kept. That hardly changed the gap. DD-RSH-CAM's share of exact exchange falls from 100% at short range to 23% at long range, which is the inverse of the crystal's electronic permittivity, and is half way between at 0.3 Å.", "The study in r²SCAN has these doubts. The closed shell at a charge of +1 came out unstable beside a stable open one, from whose structure it may not have been started. So a lower form or spin of it may have been missed, and its energy and levels aren't settled. The hybrid started only from its structures, so a level beside a charge of +1 isn't settled here either.", "At each structure's end our DFT code searched for a lower electronic state, with the net spin free. The atoms were held in that search, so it can miss a state that is lower only once they have moved. For the states that count it found none more than 0.03 eV lower.", "With r²SCAN, VASP also relaxed the states that are stable or nearly so in a larger supercell, of 240 atoms whose images lie 14.4 Å apart, and corrected them likewise. That changed their energies by +0.03 eV at +3, +0.08 eV at +2, +0.10 eV at +1, −0.04 eV at 0, −0.06 eV at −1, +0.16 eV at −2 and +0.02 eV at −3. DD-RSH-CAM wasn't run in that cell, and its energies at those charges are given the same changes. Any other charge takes the change of the nearest one that was repeated without a trapped carrier. Where its own hole is spread and not trapped, that state takes the change of the one without it.", "As the Fermi level rises through the gap, the defect's charge seems to go from +3 to +2, then −1, then −3. (+3/+2) lies 0.70 eV above the valence-band top and 5.19 eV below the conduction-band bottom. (+2/−1) isn't settled, and came out 1.68 eV above the valence-band top and 4.21 eV below the conduction-band bottom. It takes more than one electron at once (negative U), and there the charge +1 lies 0.41 eV higher and 0 lies 0.12 eV higher. (−1/−3) lies 5.66 eV above the valence-band top and 0.24 eV below the conduction-band bottom. It takes more than one electron at once (negative U), and there the charge −2 lies 0.34 eV higher.", "Counting from the valence-band top, the study from r²SCAN's energies, in HSE06's gap of 5.1 eV, has (+3/+2) at 0.33 eV; (+2/0) at 0.94 eV; (0/−1) at 1.24 eV. That puts (+3/+2) 4.75 eV, (+2/0) 4.15 eV and (0/−1) 3.85 eV below HSE06's conduction-band bottom. Not all of that study's levels are settled.", "At a charge of −1, it has 4 N at 2.13 to 2.18 Å, where Al had 4 N at 1.85 to 1.93 Å. At a charge of −3, it has 4 N at 2.12 to 2.18 Å, where Al had 4 N at 1.85 to 1.93 Å. At a charge of +2, with one unpaired electron and 74% of the atoms' spin on two N, it has 4 N at 2.05 to 2.22 Å, where Al had 4 N at 1.85 to 1.93 Å, and lies 0.4 Å off the site, and 2 N atoms have moved 1.2 to 1.3 Å off their sites, and two N have formed a bond of 1.40 Å. At a charge of +3, it has 4 N at 2.03 to 2.28 Å, where Al had 4 N at 1.85 to 1.93 Å, and lies 0.3 Å off the site, and 2 N atoms have moved 1.3 to 1.4 Å off their sites, and two N have formed a bond of 1.27 Å.", "The defect's own relaxation in DD-RSH-CAM gained 0.09 eV at +3, 0.03 eV at +2, 0.03 eV at +1, 0.26 eV at 0, 0.02 eV at −1, 0.03 eV at −2 and 0.03 eV at −3.", "The following capture's numbers are only for information, and aren't settled, since one of its two states isn't counted as stable. At a charge of 0 the defect can capture an electron from the conduction-band bottom, which frees 4.34 eV. The atoms then move, by 1.3 amu^½ Å in mass-weighted distance, and give 0.76 eV to phonons, so the emission peaks at 3.57 eV. Of that relaxation, 0.22 eV is the correction for the cell's size, mostly for the ions' polarisation beyond it. The motion and its forces are only those within the cell. By the forces that set off that motion, the phonons' mean energy is 84 meV, and so the Huang–Rhys factor is 9.0. That makes the band 0.60 eV wide at half its height in the cold, and 0.62 eV at 300 K. The two states' parabolas cross 4.2 eV up, which is the classical barrier to capture without light. Any error in DD-RSH-CAM's gap passes into these energies. This capture is at the level (0/−1), 1.56 eV above the valence-band top and 4.34 eV below the conduction-band bottom. That isn't among the levels above, since the state at a charge of 0 misses being stable by 0.12 eV where it comes nearest. In that state, with one unpaired electron and 62% of the atoms' spin on one N, it has 4 N at 2.10 to 2.35 Å, where Al had 4 N at 1.85 to 1.93 Å.", "That near the conduction-band bottom, and at so high a charge, (−1/−3) may not lie in the gap at all, given the error of the correction for the cell's size.", "In the study in r²SCAN, the last electron at a charge of −3 is bound hardly more deeply, if at all, than one that traps itself in the perfect crystal, which gains perhaps 0.32 eV with its self-interaction avoided. So it may belong or pass to the host, and that charge may not be stable.", "The search can miss holes that are trapped on separate anions, and the hybrid was given a further start for them only where its notes say so, on one choice of atoms. So a state with several holes may lie lower than any here, by some tenths of an eV or more, which would move or add levels on the valence band's side."]}, "run_times": ["HSE06 single point, with a search for lower states, in our DFT code, 2 runs (96 atoms): 107 to 156 s each on 8 vCPUs (AMD EPYC, Intel Xeon).", "HSE06 relaxation, with a search for lower states, in our DFT code, 9 runs (96 atoms): 151 to 1,549 s each on 8 vCPUs (AMD EPYC, Intel Xeon).", "HSE06 band edges of the host in our DFT code (16 atoms): 18 s on 16 vCPUs (AMD EPYC).", "HSE06 relaxation of the host's own cell in our DFT code (16 atoms): 50 s on 8 vCPUs (AMD EPYC).", "HSE06 band edges of the host in our DFT code (16 atoms): 128 s on 8 vCPUs (Intel Xeon).", "DD-RSH-CAM single point, with a search for lower states, in our DFT code, 2 runs (96 atoms): 243 to 283 s each on 8 vCPUs (AMD EPYC, Intel Xeon).", "DD-RSH-CAM relaxation, with a search for lower states, in our DFT code, 9 runs (96 atoms): 151 to 2,219 s each on 8 vCPUs (AMD EPYC, Intel Xeon).", "DD-RSH-CAM band edges of the host in our DFT code (16 atoms): 27 s on 16 vCPUs (AMD EPYC).", "DD-RSH-CAM relaxation of the host's own cell in our DFT code (16 atoms): 93 s on 8 vCPUs (AMD EPYC).", "DD-RSH-CAM band edges of the host in our DFT code (16 atoms): 83 s on 8 vCPUs (AMD EPYC).", "HSE06 single point of a reference in our DFT code, 2 runs (1 to 2 atoms): 12 to 33 s each on 8 vCPUs (AMD EPYC).", "r²SCAN single point, with a search for lower states, in our DFT code, 5 runs (96 atoms): 30 to 224 s each on 8 vCPUs (AMD EPYC, Intel Xeon).", "r²SCAN single point of a reference in our DFT code, 2 runs (1 to 2 atoms): 3 to 4 s each on 8 vCPUs (AMD EPYC).", "G₀W₀ of the host in our DFT code (16 atoms): 20 s on 16 vCPUs (AMD EPYC).", "G₀W₀ of a doped supercell in our DFT code, 3 runs (96 atoms): 74 to 132 s each on 16 vCPUs (AMD EPYC, Intel Xeon)."]}